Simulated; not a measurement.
{"title": "The resistivity that dilute Ge adds to Nb", "method": "Plane-wave PAW DFT in our DFT code, at 570 eV with a Fermi–Dirac smearing of 0.1 eV. In a small cell of 64 sites, r²SCAN relaxed each defect from one or more shaken starts with no symmetry, and the lowest end was searched for lower electronic and magnetic states in each functional but LAK, which is run without spin, and only where r²SCAN finds no moment. A moment that gains under 0.01 eV is dropped. That form, and up to two within 0.2 eV of it, were then relaxed with their symmetry held in a large cell of 216 sites at the crystal's own lattice, which chose between them. The resistivity is that of a lone defect in the infinite metal, to all orders in the large cell's self-consistent potential (on 4×4×4 k-points), and is averaged over its equivalent sites and orientations. One at.% is one defect for each 100 of the crystal's atoms. PBEsol, RPBE and LAK take the same structure, scaled to their own volume of the crystal. It's the cold, dilute limit, with no phonons, clusters or Kondo effect, and with no spin–orbit coupling unless that is named.", "our tests": "In our r²SCAN tests on about ten symmetric defects in six good metals, a denser mesh or a smearing of 0.04 eV changed the resistivity by at most 2%, and a cell of half the size by at most 4% (or 5% for one very weak scatterer). On 28 impurities' places, about twice as many fresh starts of the same kinds found nothing lower by more than about 0.01 eV, but other kinds of start often did. The functionals' spread is no bound on the error. Where H, B, C, N, O, F, P, S, Cl or Ar stands for a host atom, it was also searched from farther off that site. That found a lower form or pair at about one site in five, as their records say. Other guests had that search only in a few roomy hosts. About 600 of the searched sites also had a wider search in VASP, which led to a still lower form or pair at about 4% of them, so some of the rest probably have one too.", "lab check": "This method passed its lab check on elemental metals. The main method differed from the measured residual resistivities of 67 solutes and vacancies, in 12 elemental metals, by 30% on average, where our limit for passing is 35%. The 6 vacancies were off by a factor of 1.6 on average (5 too high), and the 12 solutes in cobalt by a factor of 1.6 on average (11 too low). The worst was a magnetic solute, too low by a factor of 4.9 in r²SCAN, but within a quarter in three other functionals. The main method differed from 6 less certain values, among them Ru's only two, by a factor of 2.3 on average. We found no measurement for Rh, Ir or a compound.", "host": {"formula": "Nb", "structure": "bcc", "space group": "Im-3m (229)", "a, b and c in r²SCAN, Å": [3.304, 3.304, 3.304]}, "defects": [{"defect": "Ge on the Nb site", "the added resistivity in the dilute limit, in µΩ·cm per at.%, as a mean over directions": {"r²SCAN": 5.11, "PBEsol": 4.91, "RPBE": 5.11, "LAK": 5.49}, "the methods' range, as % of their mean": 11, "that resistivity from the small cell, in r²SCAN": {"relaxed": 5.03, "with the host's atoms left on their sites": 4.75}, "the relaxed defect, in r²SCAN": {"nearest atoms' distances from it, Å (and those of their sites in the perfect crystal)": ["8 Nb at 2.86 (2.86)", "6 Nb at 3.27 (3.30)"], "largest move of a host atom, Å": 0.03, "swelling of the crystal at a fixed number of sites, Å³, from the stress": -3.9, "Bader charge, e": -1.14}, "search": {"starts": 1}}], "series": ["The resistivity of Ge in place of an atom in conductors for wiring", "The resistivity of foreign atoms on the Nb site of Nb"], "structures, in r²SCAN": {"crystal": {"primitive vectors, Å": [[-1.6522, 1.6522, 1.6522], [1.6522, -1.6522, 1.6522], [1.6522, 1.6522, -1.6522]], "atoms, Å": ["Nb 0 0 0"], "supercell, in primitive vectors": [[6, 0, 0], [0, 6, 0], [0, 0, 6]]}, "Ge on the Nb site": {"place in the crystal, Å": [0.0, 0.0, 0.0], "nearest atoms, from there": ["Ge 0 0 0", "Nb 1.653 1.653 -1.653", "Nb -1.653 -1.653 1.653", "Nb 1.653 -1.653 1.653", "Nb -1.653 1.653 -1.653", "Nb -1.653 1.653 1.653", "Nb 1.653 1.653 1.653", "Nb 1.653 -1.653 -1.653", "Nb -1.653 -1.653 -1.653", "Nb 3.27 0 0", "Nb -3.27 0 0", "Nb 0 3.27 0", "Nb 0 0 3.27", "Nb 0 -3.27 0", "Nb 0 0 -3.27", "Nb 0 -3.301 3.301", "Nb 0 3.301 -3.301", "Nb -3.301 0 3.301", "Nb 3.301 3.301 0", "Nb 3.301 0 3.301", "Nb -3.301 3.301 0", "Nb 0 3.301 3.301", "Nb 0 -3.301 -3.301", "Nb 3.301 0 -3.301", "Nb 3.301 -3.301 0", "Nb -3.301 0 -3.301", "Nb -3.301 -3.301 0"]}}, "run_times": ["r²SCAN relaxation of the perfect crystal in our DFT code (1 atoms): 4 s on 8 vCPUs (AMD EPYC).", "r²SCAN relaxations from several starts, without symmetry, in our DFT code (64 atoms): 707 s on 16 vCPUs (Intel Xeon).", "r²SCAN search for lower electronic states in our DFT code (64 atoms): 861 s on 16 vCPUs (Intel Xeon).", "PBEsol stresses of the perfect crystal, for its volume, in our DFT code (1 atoms): 7 s on 8 vCPUs (AMD EPYC).", "PBEsol search for lower electronic states in our DFT code (64 atoms): 340 s on 16 vCPUs (Intel Xeon).", "RPBE stresses of the perfect crystal, for its volume, in our DFT code (1 atoms): 7 s on 8 vCPUs (AMD EPYC).", "RPBE search for lower electronic states in our DFT code (64 atoms): 246 s on 16 vCPUs (Intel Xeon 6975P-C).", "r²SCAN relaxation in our DFT code (216 atoms): 379 s on 16 vCPUs (Intel Xeon).", "r²SCAN residual resistivity in our DFT code, 3 runs (64 to 216 atoms): 98 to 368 s each on 16 vCPUs (AMD EPYC, AMD EPYC 9755, Intel Xeon 6975P-C).", "PBEsol residual resistivity in our DFT code (216 atoms): 773 s on 16 vCPUs (Intel Xeon).", "RPBE residual resistivity in our DFT code (216 atoms): 512 s on 16 vCPUs (Intel Xeon).", "LAK stresses of the perfect crystal, for its volume, in our DFT code (1 atoms): 10 s on 8 vCPUs (AMD EPYC).", "LAK residual resistivity in our DFT code (216 atoms): 1,967 s on 16 vCPUs (Intel Xeon).", "r²SCAN single point on the perfect supercell in our DFT code, 2 runs (64 to 216 atoms): 40 to 60 s each on 16 vCPUs (AMD EPYC, Intel Xeon).", "PBEsol single point on the perfect supercell in our DFT code (216 atoms): 57 s on 16 vCPUs (AMD EPYC).", "RPBE single point on the perfect supercell in our DFT code (216 atoms): 57 s on 16 vCPUs (AMD EPYC).", "r²SCAN stresses of the perfect crystal, for its volume, in our DFT code (1 atoms): 8 s on 8 vCPUs (AMD EPYC)."]}